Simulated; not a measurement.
{"formula": "Au7P10I", "space_group": "P-31m", "property": "infrared spectrum", "method": {"name": "r²SCAN, from the harmonic vibrations at Γ and the Born charges", "program": "dft", "known_error": "In our tests of r²SCAN on 200 measured infrared and Raman lines of 41 crystals, half of the frequencies were within 1.6% and nine in ten within 7%, soft ones worst, but no intensity was compared with a measurement."}, "notes": ["By symmetry, the optical modes are 4A1g + 7Eg, seen in Raman spectra alone; 7A2u + 10Eu, seen in infrared spectra alone; and 3A1u + 3A2g, seen in neither.", "The lines are at their harmonic, transverse frequencies. Stability away from Γ wasn't calculated. Only some are described one by one, mostly the strongest. Intensities are areas, averaged over directions and for a mole of the formula as it's written. A relative one has the largest as 100, and is null where symmetry forbids the line. Brackets give the direction of the field that is absorbed. Only the main shares of the kinetic energy are given. A line with no motion named may still stretch bonds.", "The values leave out spin–orbit coupling.", "The remaining notes are on the crystal's structure and ground state.", "With spin–orbit coupling a gap in r²SCAN is usually too narrow, so it needn't be nearer the real one than the gap without."], "caution": "The crystal's structure or ground state is in some doubt; see the notes after the results.", "values": {"infrared_active_lines": 17, "strongest_line_cm-1": 501, "its_intensity_km_per_mol": 109, "total_intensity_km_per_mol": 353, "highest_polar_longitudinal_frequency_cm-1": 502, "lines": [{"frequency_cm-1": 34, "symmetry": "Eg", "relative_intensity": null, "raman_active": true, "kinetic_energy": "Au 96%"}, {"frequency_cm-1": 38, "symmetry": "Eu (⊥ c)", "relative_intensity": 78, "raman_active": false, "kinetic_energy": "I 56%, Au 43%"}, {"frequency_cm-1": 55, "symmetry": "Eu (⊥ c)", "relative_intensity": 15, "raman_active": false, "kinetic_energy": "Au 64%, I 35%"}, {"frequency_cm-1": 65, "symmetry": "Eu (⊥ c)", "relative_intensity": 7, "raman_active": false, "kinetic_energy": "Au 98%"}, {"frequency_cm-1": 72, "symmetry": "A2u (∥ c)", "relative_intensity": 11, "raman_active": false, "kinetic_energy": "Au 93%"}, {"frequency_cm-1": 96, "symmetry": "A2u (∥ c)", "relative_intensity": 47, "raman_active": false, "kinetic_energy": "I 86%"}, {"frequency_cm-1": 277, "symmetry": "A2u (∥ c)", "relative_intensity": 21, "raman_active": false, "kinetic_energy": "P 80%, Au 20%", "motion": "stretches Au–P"}, {"frequency_cm-1": 365, "symmetry": "Eu (⊥ c)", "relative_intensity": 33, "raman_active": false, "kinetic_energy": "P 92%", "motion": "stretches Au–P"}, {"frequency_cm-1": 501, "symmetry": "A2u (∥ c)", "relative_intensity": 100, "raman_active": false, "kinetic_energy": "P 98%", "motion": "stretches Au–P and P–P"}, {"frequency_cm-1": 523, "symmetry": "A1g", "relative_intensity": null, "raman_active": true, "kinetic_energy": "P 100%", "motion": "stretches Au–P and P–P"}], "all_absorbing_lines_cm-1": [38, 42, 55, 65, 72, 74, 95, 96, 122, 158, 256, 277, 365, 374, 417, 464, 501], "their_relative_intensities": [78, 0, 15, 7, 11, 0, 2, 47, 1, 3, 3, 21, 33, 2, 2, 0, 100]}, "structure": {"cell": {"a": 6.236, "c": 11.148}, "sites": [["Au", "2c", "1/3", "2/3", 0], ["Au", "2e", 0, 0, 0.2782], ["Au", "3g", 0.5, 0, 0.5], ["P", "4h", "1/3", "2/3", 0.2079], ["P", "6k", 0.375, 0, 0.301], ["I", "1a", 0, 0, 0]], "relaxed_in": "r²SCAN", "starting_structure": "a measured one from the Crystallography Open Database"}, "ground_state": {"method": "r²SCAN", "program": "dft", "energy_above_hull_meV_per_atom": 0, "magnetic_order": "none"}, "notes_on_the_results": {"notes": ["The Born charges, as means over directions and each element's atoms, are 0.14 for Au, 0.16 for P and −2.56 for I.", "The remaining notes are on the crystal's structure and ground state.", "In our tests on compounds of Rh, Ir, Pd, Pt or Au with oxygen or a halogen, so narrow a gap in r²SCAN was typically 45 to 65% narrower than HSE06's, which may itself be too wide."]}, "run_times": {"this_property": ["r²SCAN DFPT Γ-point phonons, permittivity and Born charges with their ground state (18 atoms, 75 k-points, 144-point k-mesh for the field's response in a reduced basis): 19 min on 16 vCPUs (Intel Xeon).", "r²SCAN DFPT permittivity and Born charges with their ground state (18 atoms, 320 k-points, 1,568-point k-mesh for the field's response in a reduced basis): 17 min on 32 vCPUs (AMD EPYC).", "Together these used 14 vCPU-hours."]}}